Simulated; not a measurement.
{"formula": "In(OH)3", "space_group": "R-3", "property": "the band gap in LAK, TASK, mTASK or HLE17, semilocal stand-ins for a hybrid", "method": {"name": "a meta-GGA made for gaps, starting from the crystal as relaxed in r²SCAN", "program": "VASP 6.6.1", "settings": {"functional": "LAK"}, "run_in": "LAK", "in_general": "Each meta-GGA is self-consistent on the ground state's structure and magnetic order, without spin–orbit coupling. Against measured gaps, our mean signed errors for s–p semiconductors and for insulators over 4.5 eV were: TASK +0.1 and −0.5 eV, mTASK +0.4 and +0.5, LAK −0.2 and −2.4, HLE17 −0.3 and −1.7, and r²SCAN −0.6 and −2.5. All were low for oxides with empty d shells, and TASK averaged −0.7 in oxides and fluorides. VASP gives the levels, and our own scripts find the band edges. Any check in GPAW calls Libxc through a wrapper of our own for LAK and HLE17, and makes some of its PAW files afresh.", "caveats": ["The real crystal is cubic, with each H in one of two places at random. This is an ordered model of it."]}, "structure": {"cell": {"a": 11.324, "c": 6.859}, "sites": [["In", "3a", 0, 0, 0], ["In", "9e", 0.5, 0, 0], ["O", "18f", 0.0074, 0.1629, 0.1759], ["O", "18f", 0.0528, 0.2732, 0.6037], ["H", "18f", 0.0235, 0.5992, 0.6505], ["H", "18f", 0.0734, 0.8807, 0.7382]], "relaxed_in": "r²SCAN", "starting_structure": "a calculated one from the Materials Project"}, "values": {"band_gap_in_LAK_in_eV": 3.73, "excess_of_the_least_direct_gap_over_the_band_gap_in_LAK_in_eV": 0.1}, "notes_on_the_results": {"notes": ["Band gap in LAK, by VASP, on the structure that r²SCAN gave: 3.73 eV, indirect, from the zone-boundary point k = (0, 1, 0.5) to Γ. The least direct gap is 3.83 eV, at Γ. Here k is in the reciprocal axes of the conventional cell.", "Band gap in r²SCAN itself, by our DFT code in the ground state: 3.57 eV, indirect, from the zone-boundary point k = (0, 1, 0.5) to Γ."]}, "run_times": {"this_calculation": ["VASP, LAK ground state and band-edge search (28 atoms, 32 k-points): 10 min on 16 vCPUs (AMD EPYC)."]}}